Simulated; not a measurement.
{"formula": "GdVO2(SeO3)2", "space_group": "P2_1/m", "property": "effective masses", "method": {"name": "r²SCAN without spin–orbit coupling or phonons, as the bare bands' conductivity masses, averaged over each edge's carriers at 300 K", "program": "The DFT code and BoltzTraP2 26.3.1", "known_error": "We have no test on magnets, whose masses depend strongly on the functional."}, "notes": ["A carrier's mass is the harmonic mean over directions.", "The distance to the next band is the least at one k-point, among the states within 0.1 eV of the edge.", "A density-of-states mass is that of one band with both spins which would hold as many carriers.", "Spin–orbit coupling on its heavy atoms can change the masses markedly.", "The moments are held in their order, which a real crystal may have lost at 300 K. Another order, even of nearly the same energy, can halve or double a heavy mass.", "Values are capped at 50 mₑ. A heavier mass is only rough, and the interpolation's noise can make it far too light.", "Coordinates of k are in the reciprocal axes of the conventional cell.", "The remaining notes are on the crystal's structure and ground state.", "The gap in r²SCAN is typically 20 to 30% too narrow, by our tests.", "r²SCAN can choose the wrong magnetic order, or give one to a crystal that really has none."], "caution": "The crystal's structure or ground state is in some doubt; see the notes after the results.", "values": {"electron_mass_mₑ": 2.7, "electron_masses_by_direction_mₑ": {"along b": 0.92, "along a": "over 50", "along c": "over 50"}, "electron_density_of_states_mass_mₑ": 7.6, "effective_density_of_conduction_states_at_300_K_per_cm3": 5.3e+20, "conduction_bottom_at": "zone-boundary point k = (0, 0, 0.5)", "distance_to_the_next_conduction_band_of_its_spin_eV": 0.01, "distance_to_the_conduction_bottom_of_the_other_spin_eV": 0.0, "hole_mass_mₑ": 1.1, "hole_masses_by_direction_mₑ": {"along b": 0.61, "along a": 1.0, "along c": "over 50"}, "hole_density_of_states_mass_mₑ": 1.5, "effective_density_of_valence_states_at_300_K_per_cm3": 4.6e+19, "valence_top_at": "zone-boundary point k = (0.5, 0, −0.5)", "distance_to_the_next_valence_band_of_its_spin_eV": 0.08, "distance_to_the_valence_top_of_the_other_spin_eV": 0.01}, "structure": {"cell": {"a": 6.742, "b": 6.965, "c": 13.589, "beta": 90.87}, "sites": [["Gd", "2e", 0.0782, 0.25, 0.0671], ["Gd", "2e", 0.6291, 0.25, 0.8624], ["V", "4f", 0.3785, 0.0089, 0.6182], ["Se", "2e", 0.0347, 0.25, 0.3485], ["Se", "2e", 0.1108, 0.25, 0.8393], ["Se", "2e", 0.55, 0.25, 0.1338], ["Se", "2e", 0.795, 0.25, 0.5929], ["O", "2e", 0.3087, 0.25, 0.5776], ["O", "2e", 0.3078, 0.25, 0.9178], ["O", "2e", 0.5761, 0.25, 0.3853], ["O", "2e", 0.7118, 0.25, 0.0384], ["O", "2e", 0.7955, 0.25, 0.7159], ["O", "2e", 0.9835, 0.25, 0.2281], ["O", "4f", 0.0245, 0.577, 0.1003], ["O", "4f", 0.0988, 0.5543, 0.6106], ["O", "4f", 0.3587, 0.5552, 0.4338], ["O", "4f", 0.3825, 0.0743, 0.1029], ["O", "4f", 0.4202, 0.0576, 0.733]], "relaxed_in": "r²SCAN", "starting_structure": "a measured one from the Crystallography Open Database"}, "ground_state": {"method": "r²SCAN", "program": "dft", "energy_above_hull_meV_per_atom": 0, "magnetic_order": "ferromagnetic", "kind_of_order_is_decided_in_this_method": false}, "notes_on_the_results": {"notes": ["The conduction band comes within 0.02 eV of its bottom at the zone-boundary point k = (0.5, 0, −0.5) too.", "Electrons, whose edge lies at the zone-boundary point k = (0, 0, 0.5): 0.92 mₑ along b, 77 along a and over 100000 along c, with a harmonic mean of 2.74. Their band comes within 0.02 eV of that edge at the zone-boundary point k = (0.5, 0, −0.5), where the gap counts as direct. Their density-of-states mass, that of one band with both spins which would hold as many carriers as all their valleys do, is 7.64 mₑ. At the edge's own wavevector, the next band of its spin lies 0.03 eV higher. Among the states within 0.1 eV of the edge, that vertical distance falls to about 0.01 eV. The other spin's edge lies at about the same level.", "Holes, whose edge lies at the zone-boundary point k = (0.5, 0, −0.5): 0.61 mₑ along b, 1.03 along a and 75 along c, with a harmonic mean of 1.14. Their density-of-states mass, that of one band with both spins which would hold as many carriers as all their valleys do, is 1.49 mₑ. At the edge's own wavevector, the next band of its spin lies 0.13 eV lower. Among the states within 0.1 eV of the edge, that vertical distance falls to about 0.08 eV. The other spin's edge lies about 0.01 eV lower.", "The remaining notes are on the crystal's structure and ground state.", "The magnetic order is undecided, since the lowest states are too close to rank with confidence."]}, "run_times": {"this_property": ["r²SCAN single point with band energies, 9 runs (48 atoms, 64 k-points, spin-polarised): from 44 s (bands at 1 k-point) to 6.6 min (bands at 160 k-points) on 16 vCPUs, summing to 30 min.", "BoltzTraP2, band interpolation and Boltzmann transport (48 atoms, 13 bands, 442 irreducible k-points): 4 s on 4 vCPUs (AMD EPYC).", "Together these used 8.1 vCPU-hours."]}}